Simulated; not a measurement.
{"formula": "RhIrAl2", "space_group": "P4/mmm", "property": "Bader charges", "method": {"name": "r²SCAN, with Bader's analysis of the density", "program": "our DFT code", "known_error": "In our tests on over 100 crystals, our DFT code's and VASP's mean charges of an element differed by 0.01 e in the median, and by about 0.3 e at most, in perchlorates, where our DFT code's match a calculation with all the electrons."}, "notes": ["A Bader charge is not an oxidation state: in a salt it's usually smaller, and in an alloy it also counts how the atoms share the space.", "Our own script averages the atoms' charges, and gives any maximum of the density on a bond between two like atoms of a non-metal or metalloid to those atoms.", "Electrons between the atoms, as in an electride, count as an atom's unless the density has a maximum there.", "The values leave out spin–orbit coupling."], "values": {"mean_charges_e": {"Rh": -1.84, "Ir": -2.59, "Al": 2.21}, "mean_basin_volumes_Å3": {"Rh": 20.4, "Ir": 23.9, "Al": 4.5}}, "structure": {"cell": {"a": 4.227, "c": 2.98}, "sites": [["Rh", "1a", 0, 0, 0], ["Ir", "1c", 0.5, 0.5, 0], ["Al", "2e", 0, 0.5, 0.5]], "relaxed_in": "r²SCAN", "starting_structure": "a calculated one from the Open Quantum Materials Database"}, "ground_state": {"method": "r²SCAN", "program": "our DFT code", "energy_above_hull_meV_per_atom": 0, "magnetic_order": "none"}, "run_times": {"this_property": ["Our DFT code, r²SCAN single point with Bader charges (4 atoms, 3,872 k-points): 11 s on 4 vCPUs (AMD EPYC)."]}}